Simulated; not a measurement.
{"formula": "ZnBr2", "space_group": "I4_1/acd", "property": "relaxed structure and ground state", "method": {"name": "vdW-DF3-opt2", "program": "VASP 6.6.1", "in_general": "The crystal is relaxed with density functional theory in VASP, a plane-wave PAW code, using vdW-DF3-opt2, a nonlocal van der Waals functional, with spin. DFT starts from a learned potential's guess (PET-MAD or PET-OMat) where that lies near the starting structure, and from the starting structure too where the guess goes far. A few collinear magnetic orders are tried wherever a moment survives, and the relaxation keeps the starting symmetry unless such an order lowers it. All this is at 0 K, for perfectly ordered crystals, without zero-point energy, spin–orbit coupling or a Hubbard U. VASP gives the energies, forces and stresses, and our own optimiser moves the atoms and the cell, with the stress corrected for the finite cutoff."}, "values": {"volume_Å3_per_atom": 28.53, "density_g_per_cm3": 4.37, "formation_energy_eV_per_atom": -0.868, "band_gap_eV": 2.88, "least_direct_gap_eV": 2.88, "magnetic_order": "none"}, "structure": {"origin_choice": 2, "cell": {"a": 11.173, "c": 21.937}, "sites": [["Zn", "32g", 0.1181, 0.1245, 0.3127], ["Br", "16d", 0, 0.25, 0.0047], ["Br", "16e", 0.2478, 0, 0.25], ["Br", "32g", 0.0062, -0.0043, 0.8754]], "relaxed_in": "vdW-DF3-opt2", "starting_structure": "a measured one from the Crystallography Open Database", "before_relaxation": {"space_group": "I4_1/acd", "origin_choice": 2, "cell": {"a": 11.389, "c": 21.773}, "sites": [["Zn", "32g", 0.1112, 0.1243, 0.3123], ["Br", "16d", 0, 0.25, 0.0043], ["Br", "16e", 0.2366, 0, 0.25], ["Br", "32g", 0.0135, 0.0028, 0.8754]]}}, "measured": ["Measured at an unlisted temperature: a = 11.389 Å and c = 21.773 Å (Zeitschrift für Kristallographie 166, 189, 1984; COD 8104393). The relaxed volume is 3.0% smaller. In the measured cell, the relaxed fractional coordinates put every atom within 0.13 Å of its measured place."], "notes_on_the_results": {"notes": ["Relaxed ZnBr₂: space group I4_1/acd, 48 atoms in the primitive cell, 28.53 Å³ per atom, 4.37 g/cm³", "Neighbours: Zn has 4 Br (2 at 2.43 and 2 at 2.44 Å) [ZnBr₄ tetrahedron, angles 105 to 112°]. Br1 has 2 Zn at 2.43 Å (105° apart). Br2 has 2 Zn at 2.44 Å (107° apart). Br3 has 2 Zn at 2.43 and 2.44 Å (105° apart). The shortest Zn–Zn distance is 3.85 Å.", "DFT ends in this structure both from the starting structure and from a learned potential's guess.", "Formation energy: −0.868 eV per atom, from hcp Zn (space group P6_3/mmc) and solid Br₂ (space group Cmce).", "Magnetism: no moments survive from a start with parallel spins.", "Band gap (vdW-DF3-opt2): 2.88 eV, direct, at Γ."]}, "run_times": {"this_calculation": ["The learned potential PET-MAD, first guess at the structure, which DFT may not use (48 atoms): 23 s on 4 vCPUs (AMD EPYC).", "VASP, vdW-DF3-opt2 single point, 3 runs (48 atoms): from 5.8 min (9 k-points, spin-polarised, light settings) to 8.0 min (16 k-points) on 32 vCPUs, summing to 22 min.", "The learned potential PET-OMat, finite-difference Hessian to precondition DFT's relaxation, 3 runs (48 atoms): 10 to 13 s each on 4 vCPUs (AMD EPYC), summing to 34 s.", "VASP, vdW-DF3-opt2 relaxation, 3 runs (48 atoms): from 12 min (9 k-points, 3 steps) to 34 min (4 k-points, 5 steps) on 32 vCPUs, summing to 78 min.", "VASP, vdW-DF3-opt2 single point with band energies (48 atoms, 2×2×2 k-mesh, bands at 23 k-points): 13 min on 32 vCPUs (AMD EPYC).", "Together these used 60 vCPU-hours."]}}